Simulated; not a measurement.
{"formula": "Sr3Cu2O4Cl2", "space_group": "I4/mmm", "property": "magnetic ground state among collinear orders", "method": {"name": "r²SCAN", "program": "dft", "known_error": "On insulators without a U in our tests, it told rightly whether a magnet has a net moment or is an antiferromagnet in 124 of 135, missed measured ordered moments by 0.4 μB on average, and gave an order to 9 of 22 that really have none. Its competing phases and elements may have used any of our builds. Put on one zero, their energies agreed within 0.13 meV per atom in nine of ten, but about one magnetic run in fifty ended in another state."}, "notes": ["The moments are spins alone, and a site's is that within a sphere whose radius is about 0.4 of its atom's shortest bond."], "caution": "Some of these results are doubtful; see the notes after them.", "structure": {"cell": {"a": 3.938, "c": 22.696}, "sites": [["Sr", "2a", 0, 0, 0], ["Sr", "4e", 0, 0, 0.1497], ["Cu", "4e", 0, 0, 0.4256], ["O", "8g", 0, 0.5, 0.0761], ["Cl", "4e", 0, 0, 0.2979]], "relaxed_in": "r²SCAN", "starting_structure": "a calculated one, made by putting other elements into a structure from the Materials Project or the Crystallography Open Database and relaxing it with the learned potential PET-OMat"}, "values": {"magnetic_order": "antiferromagnetic", "kind_of_order_is_decided_in_this_method": true, "net_moment_μB_per_formula_unit": 0.0, "site_moments_μB": {"Cu": [0.48, -0.48]}, "list_of_orders": [{"order": "the ground state's order (spins opposed in all of the Cu–Cu pairs at 3.37 Å and all at 3.93 Å)", "energy_meV_per_magnetic_atom": -48}, {"order": "spins opposed in none of the Cu–Cu pairs at 3.37 Å and all at 3.93 Å", "energy_meV_per_magnetic_atom": -45}, {"order": "no moments", "energy_meV_per_magnetic_atom": 0}]}, "ground_state": {"method": "r²SCAN", "program": "dft", "energy_above_hull_meV_per_atom": 0}, "notes_on_the_results": {"notes": ["By their coarse meshes of k-points, the list's energies can be several meV off.", "Spins are opposed in all of the Cu–Cu pairs at 3.38 Å and in all at 3.94 Å. The pairs that O bridges at over 140° are Cu–O–Cu at 3.94 Å (178°), all opposed.", "This is the lowest state found from 11 collinear starts. The list's distances and energies, per Cu, are from rougher runs with fewer k-points, on the structure relaxed from parallel spins. With the two compared states relaxed and with the full k-points, this state lies 56 meV per Cu below the state without moments. In the list, the state at 0 is a metal.", "Without a U, the gap in r²SCAN of a compound with moments on an open d shell can be several times too narrow."]}}